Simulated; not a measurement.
{"formula": "Ca2Mg2Zn", "space_group": "Cmc2_1", "property": "electric field gradients and quadrupole couplings", "method": {"name": "r²SCAN", "program": "dft", "known_error": "In our tests on 74 crystals, 83 quadrupole couplings of various elements lay typically 10% from the measured ones, and within 25% four times in five, though small ones can be far off."}, "notes": ["The gradients are for atoms at rest. Vzz is the tensor's principal value of largest size. A coupling is the size of eQVzz/h, for the isotope's tabulated quadrupole moment Q (Stone, IAEA, INDC(NDS)-0833, 2021). A site's number counts its element's sites in the structure's order."], "caution": "Some of these results are doubtful; see the notes after them.", "values": {"sites": {"Ca1": {"Vzz_1e21_V_per_m2": -0.99, "asymmetry": 0.71, "isotope": "43Ca", "quadrupole_coupling_size_MHz": 0.978, "highest_NQR_line_MHz": 0.198}, "Ca2": {"Vzz_1e21_V_per_m2": 2.54, "asymmetry": 0.27, "isotope": "43Ca", "quadrupole_coupling_size_MHz": 2.51, "highest_NQR_line_MHz": 0.534}, "Mg1": {"Vzz_1e21_V_per_m2": 0.55, "asymmetry": 0.31, "isotope": "25Mg", "quadrupole_coupling_size_MHz": 2.66, "highest_NQR_line_MHz": 0.785}, "Mg2": {"Vzz_1e21_V_per_m2": -0.71, "asymmetry": 0.11, "isotope": "25Mg", "quadrupole_coupling_size_MHz": 3.43, "highest_NQR_line_MHz": 1.03}, "Zn": {"Vzz_1e21_V_per_m2": 3.08, "asymmetry": 0.92, "Vzz_axis": "at 45° to its shortest bond (to Mg)", "isotope": "67Zn", "quadrupole_coupling_size_MHz": 9.09, "highest_NQR_line_MHz": 2.44}}}, "structure": {"cell": {"a": 4.815, "b": 10.589, "c": 10.54}, "sites": [["Ca", "4a", 0, 0.098, 0], ["Ca", "4a", 0, 0.2019, 0.337], ["Mg", "4a", 0, 0.1723, 0.653], ["Mg", "4a", 0, 0.4888, 0.7455], ["Zn", "4a", 0, 0.3939, 0.007]], "relaxed_in": "r²SCAN", "starting_structure": "a calculated one from the Alexandria database"}, "ground_state": {"method": "r²SCAN", "program": "dft", "energy_above_hull_meV_per_atom": 53, "magnetic_order": "none"}, "notes_on_the_results": {"notes": ["At Ca1, Ca2, Mg1 and Mg2, a coarser mesh of k-points may change the gradient by up to a quarter, or by 0.04 × 10²¹ V/m² where it is small.", "Where the asymmetry is near 1, Vzz's sign and axis say little."]}, "run_times": {"this_property": ["r²SCAN single point with electric field gradients, 2 runs (10 atoms): 23 s (648 k-points) and 70 s (1,536 k-points) on 16 vCPUs (Intel Xeon)."]}}